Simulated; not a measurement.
{"formula": "K3YAc2O6", "space_group": "C2/m", "property": "electric field gradients and quadrupole couplings", "method": {"name": "r²SCAN", "program": "dft", "known_error": "In our tests on 74 crystals, 83 quadrupole couplings of various elements lay typically 10% from the measured ones, and within 25% four times in five, though small ones can be far off."}, "notes": ["The gradients are for atoms at rest. Vzz is the tensor's principal value of largest size. A coupling is the size of eQVzz/h, for the isotope's tabulated quadrupole moment Q (Stone, IAEA, INDC(NDS)-0833, 2021). A site's number counts its element's sites in the structure's order.", "We haven't compared a gradient at Ac with measurement, so the known error doesn't cover it.", "The values leave out spin–orbit coupling.", "The remaining notes are on the crystal's structure and ground state.", "The gap in r²SCAN is typically 20 to 30% too narrow, by our tests.", "With spin–orbit coupling a gap in r²SCAN is usually too narrow, so it needn't be nearer the real one than the gap without."], "values": {"sites": {"K1": {"Vzz_1e21_V_per_m2": -3.09, "asymmetry": 0.3, "Vzz_axis": "at 38° to its shortest bond (to O)", "isotope": "39K", "quadrupole_coupling_size_MHz": 4.51, "highest_NQR_line_MHz": 2.29}, "K2": {"Vzz_1e21_V_per_m2": -2.62, "asymmetry": 0.02, "Vzz_axis": "along c", "isotope": "39K", "quadrupole_coupling_size_MHz": 3.82, "highest_NQR_line_MHz": 1.91}, "Y": {"Vzz_1e21_V_per_m2": 5.67, "asymmetry": 0.06}, "Ac": {"Vzz_1e21_V_per_m2": 47.0, "asymmetry": 0.04}, "O1": {"Vzz_1e21_V_per_m2": 1.27, "asymmetry": 0.35, "isotope": "17O", "quadrupole_coupling_size_MHz": 0.784, "highest_NQR_line_MHz": 0.23}, "O2": {"Vzz_1e21_V_per_m2": 1.45, "asymmetry": 0.39, "isotope": "17O", "quadrupole_coupling_size_MHz": 0.9, "highest_NQR_line_MHz": 0.263}}}, "structure": {"cell": {"a": 6.438, "b": 11.169, "c": 6.601, "beta": 108.82}, "sites": [["K", "2a", 0, 0, 0], ["K", "4g", 0, 0.3414, 0], ["Y", "2d", 0, 0.5, 0.5], ["Ac", "4h", 0, 0.1671, 0.5], ["O", "4i", 0.2528, 0, 0.692], ["O", "8j", 0.2191, 0.345, 0.6938]], "relaxed_in": "r²SCAN", "starting_structure": "a calculated one from the Alexandria database"}, "ground_state": {"method": "r²SCAN", "program": "dft", "energy_above_hull_meV_per_atom": 18, "magnetic_order": "none"}, "run_times": {"this_property": ["r²SCAN single point with electric field gradients (12 atoms, 192 k-points): 43 s on 4 vCPUs (Intel Xeon)."]}}